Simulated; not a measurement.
{"formula": "CoFe2O4", "space_group": "Fd-3m", "property": "pair of antisites", "of": {"defect": "Co and Fe on each other's sites", "charge": 0}, "method": {"name": "r²SCAN+U (U = 2.3 eV on Co and 2.5 eV on Fe) supercell, relaxed in a fixed cell", "program": "dft", "known_error": "It wasn't checked against measurement; in our tests larger cells changed it by up to 0.52 eV, and may change it by more where the two atoms aren't neighbours or leave their sites."}, "notes": ["Two nearby atoms of unlike elements, from among Co and Fe, were exchanged in a ferrimagnetic supercell of 84 atoms that repeats every 10.4 Å, and all atoms were relaxed in the fixed cell.", "Only the neutral defect was calculated, though in a crystal with a gap a charged one may cost less.", "The remaining notes are on the crystal's structure and ground state.", "In our tests on oxides, the gap in r²SCAN with a U missed measured ones by 0.5 eV on average, and was about as often too wide as too narrow.", "r²SCAN+U can choose the wrong magnetic order, or give one to a crystal that really has none."], "caution": "Some of these results are doubtful; see the notes after them.", "structure": {"origin_choice": 2, "cell": {"a": 8.453}, "sites": [["Co", "8a", 0.125, 0.125, 0.125], ["Fe", "16d", 0.5, 0.5, 0.5], ["O", "32e", 0.2598, 0.2598, 0.2598]], "relaxed_in": "r²SCAN+U (U = 2.3 eV on Co and 2.5 eV on Fe)", "starting_structure": "a calculated one from the Materials Project"}, "values": {"energy_to_exchange_two_nearby_atoms_eV": 0.2}, "ground_state": {"method": "r²SCAN+U", "program": "dft", "energy_above_hull_meV_per_atom": 11, "magnetic_order": "ferrimagnetic"}, "notes_on_the_results": {"notes": ["The pair is Co–Fe (3.50 Å), whose exchange takes 0.20 eV.", "The mean distance to the atoms that were nearest to each site goes from 1.97 to 1.90 Å with Fe on Co's site (4 O) and from 2.03 to 2.10 Å with Co on Fe's site (6 O).", "The exchanged atoms' moments: Fe −3.7 μB, against +4.0 on its own site; Co −2.6 μB, against −2.4 on its own site. Each is counted in a sphere whose size follows the atom's shortest bond, so part of a change can come from that. It changes the crystal's net moment by −10.00 μB. The crystal's gap in r²SCAN+U is 0.94 eV, and the swap leaves no level deep in it, and no free electrons or holes.", "With a U, electrons can settle in several states. Those beside the swap weren't fully searched, and no start moved an electron between atoms, so a lower state may have been missed.", "A learned potential (PET-OMat) gave DFT its first guess, and found no other low minimum by pushing the atoms around this pair, leaving aside any in which it goes back.", "The remaining notes are on the crystal's structure and ground state.", "The crystal lies 11 meV per atom above another structure of this formula, one from the Materials Project in space group Imma."]}, "run_times": {"this_property": ["The learned potential PET-OMat, relaxations of a supercell with an antisite pair (84 atoms, 1 defect position): 44 s on 16 vCPUs (AMD EPYC).", "r²SCAN+U relaxation in a fixed cell, 2 runs (84 atoms, 16 k-points, spin-polarised): 11 s (4 steps) and 13 s (6 steps) on one H100 GPU.", "r²SCAN+U relaxation in a fixed cell (84 atoms, 16 k-points, spin-polarised, 4 steps): 5.3 min on 16 vCPUs (AMD EPYC).", "r²SCAN+U single point, 4 runs (spin-polarised): from 14 s (14 atoms, 96 k-points) to 17 min (84 atoms, 16 k-points) on 4 vCPUs, summing to 24 min.", "r²SCAN+U single point (84 atoms, 4×4×4 k-mesh, spin-polarised): 6.8 min on 16 vCPUs (AMD EPYC).", "Together these used 5.0 vCPU-hours and 24 s of an H100.", "Its runs, timed or not, include those on the perfect crystal."]}}